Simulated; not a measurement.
{"formula": "K2CoPt2S4", "space_group": "C2/m", "property": "a calculation that gave no result", "of": {"calculation": "magnetocrystalline anisotropy", "settings": {"functional": "r2SCAN", "self-consistent": false}}, "method": {"name": "magnetocrystalline anisotropy, for the crystal as relaxed in r²SCAN", "program": "dft"}, "notes": ["The remaining notes are on the crystal's structure and ground state.", "r²SCAN's large moments can open a gap in a chalcogenide or pnictide of Fe, Co or Ni that is really a metal, as FeSe is, though a real gap may also be over twice as wide.", "r²SCAN can choose the wrong magnetic order, or give one to a crystal that really has none."], "caution": "The crystal's structure or ground state is in some doubt; see the notes after the results.", "structure": {"cell": {"a": 6.525, "b": 13.071, "c": 5.689, "beta": 120.36}, "sites": [["K", "4g", 0, 0.3433, 0], ["Co", "2a", 0, 0, 0], ["Pt", "2c", 0, 0, 0.5], ["Pt", "2d", 0, 0.5, 0.5], ["S", "8j", 0.1782, 0.1143, 0.3356]], "relaxed_in": "r²SCAN", "starting_structure": "a calculated one, made by putting other elements into a structure from the Materials Project or the Crystallography Open Database and relaxing it with the learned potential PET-OMat"}, "ground_state": {"method": "r²SCAN", "program": "dft", "energy_above_hull_meV_per_atom": 38, "magnetic_order": "antiferromagnetic", "kind_of_order_is_decided_in_this_method": false}, "notes_on_the_results": {"notes": ["The anisotropy is not settled, since second variation comes out unstable, and self-consistent runs alone aren't made for an order of so low a symmetry. The finest k-mesh has 40 points, with a smearing of 0.05 eV. An unstable response may be the method's fault, or the calculated collinear order may be no minimum.", "The remaining notes are on the crystal's structure and ground state.", "The crystal's relaxation began in space group Fmmm with 9 atoms in the primitive cell, and didn't keep that symmetry.", "The magnetic order is undecided, since the lowest states are too close to rank with confidence.", "The gap depends on the order: in r²SCAN and on the same k-points, another state, with a net moment of 1.0 μB per formula unit, has a gap that is 0.17 eV narrower."]}, "run_times": {"this_calculation": ["r²SCAN single point with force-theorem magnetic anisotropy, stopped by an error, 3 runs (18 atoms, 40 k-points, spin-polarised): 79 s to 3.4 min each on 16 vCPUs (Intel Xeon), summing to 6.7 min.", "r²SCAN single point (18 atoms, 40 k-points, spin-polarised): 59 s on 16 vCPUs (Intel Xeon).", "pymatgen, Ewald sums of magnetic dipoles: 1 s on 4 vCPUs (AMD EPYC).", "Together these used 2.1 vCPU-hours."]}}